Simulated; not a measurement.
{"material": "amorphous Mg₀.₇Ti₀.₃O₁.₃ on GaN", "family": "amorphous insulators on GaN and silicon carbide", "design": {"channel": "GaN", "host": "Mg", "guest": "Ti", "share": 0.3, "nitrogen": 0}, "what": "one cell of amorphous Mg₀.₇Ti₀.₃O₁.₃", "formula": "Mg37Ti16O69", "method": "Quenched from the melt with the learned potential PET-MAD, which also gave the vibrations, and relaxed with its cell in r²SCAN (our DFT code). The gap with vibrations is from one snapshot, so its difference from the gap at rest is noisy. A gap is at Γ. It passes over one filled level for every 20 anions, and up to as many empty ones that are spread over fewer than ten atoms. The optical permittivity is from r²SCAN in VASP.", "check_against_measurements": {"summary": "Barriers for holes were compared with 18 photoemission values from three groups, mostly of simple oxides on GaN. A change of insulator within one group's values was 0.63 eV off, against 1.03 eV for predicting no change, but among the metal oxides alone it was hardly better than predicting no change. Barriers for electrons failed the same check (1.6 eV off, no better than no change), and oxynitrides, the interface's own dipole and the other properties are unchecked.", "properties": {"barrier for holes": {"bar": "missed, with an error in a change of 0.63 eV, where 0.5 was allowed and predicting no change gives 1.03", "least_change_taken_as_resolved": "0.65 eV"}}, "failed": {"barrier for electrons": "an error in a change of 1.63 eV, against a bar of 0.50 and 1.60 for predicting no change"}}, "known_limit": "Against 12 measured cases on GaN and SiC, ten of this method's conduction edges were within about 0.8 eV, as often high as low. MgO's was about 3 eV too low, and that of an oxide of Al and Ti 1.5 eV too high. So a change in the barrier for electrons between insulators was no better than predicting none.", "caveats": ["By our own rule, a cell is partly crystallised if its cations' strongest Bragg peak is over half a perfect crystal's. Glassy ones have 0.15 to 0.4 of it, and some lie between.", "The hybrid's gaps of these glasses can miss those of real films by about 2 eV either way. Silica's is 9.9 eV against a measured 8.9 (Afanas'ev and Stesmans, 2000), and MgO's barriers on GaN are 2.3 eV for holes and 0.1 for electrons, against a measured 1.2 and 2.8 (Supardan and colleagues, 2019)."], "quench_ps": 14.7, "partly_crystallised": false, "density_g_cm3": 3.287, "optical_permittivity_zz": 3.535, "gap_ev": {"r2scan": 3.62, "hse06": 4.861, "dielectric_dependent_pbe0": 5.957, "dielectric_dependent_pbe0_with_vibrations": 5.767}, "cations": {"Mg": {"anions_around": 4.919, "median_bond_angstrom": 2.051}, "Ti": {"anions_around": 5.188, "median_bond_angstrom": 1.9}}, "largest_force_left_ev_angstrom": 0.045, "structure_from_learned_potential": {"lattice_angstrom": [[11.2, 0.0, 0.0], [0.0, 11.2, 0.0], [0.0, 0.0, 11.2]], "sites_fractional": [["O", 0.2039, 0.5892, 0.093], ["O", 0.3398, 0.0431, 0.3678], ["O", 0.8491, 0.4532, 0.4149], ["O", 0.2965, 0.9605, 0.6687], ["Mg", 0.486, 0.3087, 0.8707], ["O", 0.923, 0.2666, 0.9183], ["Mg", 0.2521, 0.5427, 0.2594], ["O", 0.1034, 0.2827, 0.7593], ["Mg", 0.4248, 0.2962, 0.6194], ["O", 0.0366, 0.77, 0.204], ["O", 0.75, 0.6047, 0.9183], ["O", 0.0831, 0.5761, 0.3548], ["Mg", 0.8757, 0.6784, 0.2287], ["O", 0.9537, 0.6427, 0.6239], ["Mg", 0.996, 0.3854, 0.0493], ["O", 0.5087, 0.1967, 0.7352], ["Mg", 0.3453, 0.5842, 0.5158], ["Mg", 0.0545, 0.1896, 0.1942], ["Mg", 0.4172, 0.5504, 0.752], ["Mg", 0.7007, 0.5756, 0.4148], ["Ti", 0.697, 0.4532, 0.9418], ["Ti", 0.9638, 0.561, 0.4664], ["Mg", 0.2321, 0.298, 0.8902], ["Mg", 0.3058, 0.256, 0.1279], ["O", 0.4353, 0.8477, 0.4464], ["Mg", 0.328, 0.7976, 0.7579], ["Ti", 0.4393, 0.7955, 0.2994], ["O", 0.3828, 0.9024, 0.9061], ["Mg", 0.3657, 0.5315, 0.0235], ["O", 0.767, 0.0529, 0.8508], ["O", 0.9821, 0.3501, 0.2325], ["Mg", 0.9421, 0.9347, 0.1785], ["O", 0.8801, 0.2289, 0.6821], ["O", 0.3402, 0.0805, 0.1084], ["Ti", 0.5586, 0.5677, 0.2028], ["O", 0.4523, 0.2564, 0.4507], ["Mg", 0.0661, 0.8785, 0.8666], ["Mg", 0.6284, 0.2734, 0.4189], ["O", 0.7877, 0.8151, 0.1481], ["O", 0.6692, 0.1074, 0.1189], ["O", 0.8108, 0.3921, 0.0637], ["O", 0.6912, 0.3219, 0.5751], ["Mg", 0.0331, 0.1202, 0.9545], ["Mg", 0.8102, 0.6186, 0.7508], ["O", 0.0376, 0.0327, 0.7949], ["O", 0.8943, 0.1534, 0.4255], ["O", 0.2875, 0.1296, 0.8518], ["O", 0.9593, 0.563, 0.1111], ["O", 0.3646, 0.3527, 0.9903], ["O", 0.0349, 0.5004, 0.8164], ["O", 0.2863, 0.4385, 0.4047], ["Mg", 0.6039, 0.2754, 0.1157], ["Ti", 0.6356, 0.4582, 0.6525], ["O", 0.6992, 0.5986, 0.5984], ["O", 0.7235, 0.0494, 0.6342], ["O", 0.489, 0.6917, 0.1259], ["O", 0.1339, 0.8521, 0.4412], ["Ti", 0.288, 0.0166, 0.971], ["O", 0.5466, 0.9065, 0.7198], ["Ti", 0.0067, 0.0263, 0.4315], ["Mg", 0.785, 0.1213, 0.2561], ["Mg", 0.111, 0.3781, 0.3654], ["Ti", 0.0638, 0.6713, 0.069], ["O", 0.6906, 0.8545, 0.4916], ["Ti", 0.9373, 0.3424, 0.7822], ["Ti", 0.4278, 0.3733, 0.3362], ["Mg", 0.428, 0.0382, 0.7524], ["O", 0.7398, 0.5604, 0.2327], ["O", 0.7266, 0.2924, 0.2665], ["O", 0.8341, 0.9584, 0.3247], ["O", 0.3877, 0.6453, 0.8907], ["O", 0.5892, 0.4676, 0.0664], ["O", 0.3055, 0.6715, 0.3638], ["O", 0.07, 0.0268, 0.2731], ["Ti", 0.1675, 0.7599, 0.3225], ["O", 0.1985, 0.553, 0.623], ["Mg", 0.8777, 0.3025, 0.5201], ["Mg", 0.2396, 0.0088, 0.2334], ["Mg", 0.8445, 0.7843, 0.5631], ["Mg", 0.6974, 0.8321, 0.3117], ["O", 0.28, 0.8399, 0.2294], ["O", 0.1276, 0.084, 0.5145], ["O", 0.4831, 0.4653, 0.5948], ["Mg", 0.2873, 0.9372, 0.4985], ["Mg", 0.6877, 0.1959, 0.7271], ["O", 0.2579, 0.2506, 0.5867], ["Mg", 0.7828, 0.1629, 0.9904], ["O", 0.4107, 0.6916, 0.6407], ["O", 0.0384, 0.3989, 0.5328], ["Mg", 0.4843, 0.7663, 0.9641], ["O", 0.1367, 0.9704, 0.0059], ["O", 0.6468, 0.0994, 0.3895], ["O", 0.7965, 0.4374, 0.7666], ["Mg", 0.8946, 0.0514, 0.7031], ["Ti", 0.0911, 0.6206, 0.7216], ["O", 0.1297, 0.2566, 0.0358], ["Mg", 0.7982, 0.7554, 0.982], ["O", 0.9179, 0.1006, 0.1019], ["O", 0.1544, 0.7537, 0.7818], ["Ti", 0.825, 0.4117, 0.2268], ["O", 0.3151, 0.3953, 0.7544], ["O", 0.4046, 0.4887, 0.2021], ["Ti", 0.1827, 0.375, 0.6501], ["O", 0.5462, 0.91, 0.2348], ["Mg", 0.4932, 0.0797, 0.2894], ["O", 0.9761, 0.7618, 0.9592], ["Ti", 0.7506, 0.0088, 0.4803], ["O", 0.465, 0.2543, 0.2216], ["Mg", 0.5386, 0.7957, 0.578], ["O", 0.6457, 0.8508, 0.9437], ["O", 0.6521, 0.2776, 0.9326], ["Mg", 0.1751, 0.0941, 0.695], ["Mg", 0.6523, 0.9386, 0.0959], ["O", 0.5696, 0.4613, 0.8103], ["O", 0.5692, 0.4522, 0.3585], ["O", 0.9154, 0.9469, 0.551], ["Ti", 0.6891, 0.9172, 0.793], ["O", 0.8621, 0.6845, 0.4089], ["O", 0.7949, 0.8025, 0.7426], ["O", 0.2032, 0.2526, 0.2801], ["O", 0.577, 0.6884, 0.3363], ["Mg", 0.2713, 0.1836, 0.4281]]}, "structure_after_r2scan": {"lattice_angstrom": [[11.09, 0.042, 0.075], [0.042, 11.273, 0.236], [0.075, 0.236, 11.197]], "sites_fractional": [["O", 0.2042, 0.5913, 0.092], ["O", 0.347, 0.0451, 0.3723], ["O", 0.851, 0.4556, 0.4143], ["O", 0.2961, 0.9578, 0.6724], ["Mg", 0.4887, 0.3043, 0.8718], ["O", 0.9166, 0.2597, 0.9143], ["Mg", 0.2498, 0.5467, 0.2612], ["O", 0.1017, 0.2847, 0.7592], ["Mg", 0.4274, 0.2944, 0.6221], ["O", 0.0401, 0.7742, 0.2042], ["O", 0.7427, 0.6094, 0.9125], ["O", 0.0811, 0.578, 0.3568], ["Mg", 0.8793, 0.6816, 0.2343], ["O", 0.9523, 0.6376, 0.6296], ["Mg", 0.0021, 0.3969, 0.0273], ["O", 0.5112, 0.1917, 0.7408], ["Mg", 0.3432, 0.5841, 0.5182], ["Mg", 0.0523, 0.1948, 0.19], ["Mg", 0.4156, 0.5476, 0.7542], ["Mg", 0.7014, 0.5729, 0.4137], ["Ti", 0.6947, 0.4564, 0.9407], ["Ti", 0.9638, 0.5593, 0.4706], ["Mg", 0.2335, 0.2959, 0.8883], ["Mg", 0.3054, 0.2566, 0.1283], ["O", 0.4338, 0.8419, 0.4489], ["Mg", 0.3301, 0.7919, 0.7615], ["Ti", 0.4415, 0.7945, 0.3028], ["O", 0.3819, 0.9019, 0.9099], ["Mg", 0.3668, 0.5285, 0.0242], ["O", 0.7605, 0.0533, 0.8486], ["O", 0.986, 0.3565, 0.2255], ["Mg", 0.9448, 0.9374, 0.18], ["O", 0.8774, 0.226, 0.6803], ["O", 0.3377, 0.0831, 0.1084], ["Ti", 0.5598, 0.5696, 0.2042], ["O", 0.4535, 0.2585, 0.4543], ["Mg", 0.0696, 0.8778, 0.8632], ["Mg", 0.6306, 0.2772, 0.4139], ["O", 0.7909, 0.8182, 0.1511], ["O", 0.6615, 0.1063, 0.1229], ["O", 0.8201, 0.4066, 0.0521], ["O", 0.6899, 0.3214, 0.5727], ["Mg", 0.0315, 0.1192, 0.9523], ["Mg", 0.8021, 0.6211, 0.7468], ["O", 0.0365, 0.0329, 0.7927], ["O", 0.8983, 0.1592, 0.4203], ["O", 0.2844, 0.1264, 0.8527], ["O", 0.9577, 0.5717, 0.1177], ["O", 0.3649, 0.3534, 0.9882], ["O", 0.0346, 0.4959, 0.8399], ["O", 0.2807, 0.4353, 0.4081], ["Mg", 0.6027, 0.2787, 0.1189], ["Ti", 0.635, 0.4561, 0.6508], ["O", 0.694, 0.5995, 0.5965], ["O", 0.7222, 0.0424, 0.6331], ["O", 0.4923, 0.6971, 0.1286], ["O", 0.1375, 0.852, 0.4424], ["Ti", 0.2863, 0.0141, 0.976], ["O", 0.5433, 0.8972, 0.7219], ["Ti", 0.0083, 0.0311, 0.4302], ["Mg", 0.7859, 0.1244, 0.2508], ["Mg", 0.1067, 0.3754, 0.3628], ["Ti", 0.0644, 0.6772, 0.0704], ["O", 0.6891, 0.8544, 0.492], ["Ti", 0.9331, 0.3375, 0.7781], ["Ti", 0.4246, 0.3734, 0.3365], ["Mg", 0.427, 0.0327, 0.7561], ["O", 0.7414, 0.5645, 0.2304], ["O", 0.7303, 0.2977, 0.2557], ["O", 0.8342, 0.9614, 0.3263], ["O", 0.3932, 0.6455, 0.8906], ["O", 0.5902, 0.4728, 0.0689], ["O", 0.3058, 0.6699, 0.3624], ["O", 0.0712, 0.0294, 0.2715], ["Ti", 0.1695, 0.7648, 0.3229], ["O", 0.1915, 0.5492, 0.6276], ["Mg", 0.8768, 0.3015, 0.5173], ["Mg", 0.2441, 0.0151, 0.2429], ["Mg", 0.8486, 0.7853, 0.5605], ["Mg", 0.7004, 0.8306, 0.3149], ["O", 0.2831, 0.8475, 0.2312], ["O", 0.1304, 0.0829, 0.513], ["O", 0.4825, 0.4654, 0.5927], ["Mg", 0.2888, 0.935, 0.5028], ["Mg", 0.6888, 0.1881, 0.7179], ["O", 0.2602, 0.242, 0.5923], ["Mg", 0.7763, 0.1587, 0.9873], ["O", 0.4061, 0.688, 0.6414], ["O", 0.0375, 0.3954, 0.5344], ["Mg", 0.4872, 0.7654, 0.9635], ["O", 0.1326, 0.9671, 0.0041], ["O", 0.6485, 0.1048, 0.388], ["O", 0.7973, 0.4395, 0.7627], ["Mg", 0.8944, 0.0489, 0.7], ["Ti", 0.0874, 0.6137, 0.7328], ["O", 0.1273, 0.2569, 0.0315], ["Mg", 0.7969, 0.7499, 0.9876], ["O", 0.9139, 0.1021, 0.1029], ["O", 0.1535, 0.7461, 0.7837], ["Ti", 0.8304, 0.4189, 0.2149], ["O", 0.3168, 0.391, 0.7501], ["O", 0.4025, 0.4915, 0.2021], ["Ti", 0.1846, 0.3705, 0.6452], ["O", 0.5496, 0.9098, 0.2385], ["Mg", 0.5002, 0.0789, 0.2836], ["O", 0.9746, 0.7634, 0.9577], ["Ti", 0.7485, 0.0066, 0.4771], ["O", 0.4627, 0.2562, 0.2244], ["Mg", 0.5394, 0.7893, 0.5807], ["O", 0.6478, 0.8509, 0.9455], ["O", 0.651, 0.2832, 0.9429], ["Mg", 0.1768, 0.0927, 0.6937], ["Mg", 0.6533, 0.9377, 0.0955], ["O", 0.5681, 0.4586, 0.8081], ["O", 0.5687, 0.4506, 0.3558], ["O", 0.9165, 0.9479, 0.5494], ["Ti", 0.6881, 0.9157, 0.7893], ["O", 0.8602, 0.686, 0.4112], ["O", 0.7941, 0.8036, 0.7375], ["O", 0.2026, 0.2518, 0.2811], ["O", 0.5782, 0.686, 0.339], ["Mg", 0.2756, 0.183, 0.4315]]}, "run_times": ["r²SCAN and HSE06 on the channel's crystal in our DFT code (4 atoms): 11 s on 16 vCPUs (Intel Xeon).", "melt, quench and vibrations of the glass with PET-MAD, 6 runs (122 atoms): 1,985 to 2,418 s each on 4 vCPUs (AMD EPYC).", "r²SCAN relaxation of the glass in our DFT code, 6 runs (122 atoms): 182 to 402 s each on 16 vCPUs (Intel Xeon).", "levels of the glass in our DFT code, once with HSE06 and twice with dielectric-dependent PBE0, 6 runs (122 atoms): 478 to 880 s each on 16 vCPUs (Intel Xeon).", "melt and quench of the insulator on the channel with PET-MAD, 10 runs (301 atoms): 1,250 to 1,647 s each on 16 vCPUs (AMD EPYC).", "r²SCAN relaxation of the stack in our DFT code, 10 runs (391 atoms): 407 to 955 s each on 16 vCPUs (Intel Xeon)."]}